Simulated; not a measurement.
{"step": "WOF4* + Si(CH3)3* → WOF3* + SiF(CH3)3*", "face": "W(110)", "about": "Part of a network of reactions for the thermal atomic layer deposition of W on itself. The slab was cut from the crystal at rev-vdW-DF2's lattice (a = 3.172 Å), and is 6.7 Å thick, with its lowest 50% of atoms held. In rev-vdW-DF2's tests of this slab with Cl, CO and an adatom, a finer k-mesh than the energies' moved an energy of adsorption by up to 0.04 eV (2.1%), a wider cell (where the site was the same) by 0.010 eV (0.5%), and more held layers by 0.02 eV (0.8%), where the percentages are of those energies' mean size.", "method": "Plane-wave PAW DFT in our DFT code. rev-vdW-DF2 made the structures and vibrations, from starts that learned potentials proposed, and r²SCAN+rVV10, optB88-vdW and RPBE are single points on those structures. optB88-vdW is close kin to rev-vdW-DF2, so their agreement shows little, and RPBE has no dispersion, so it binds large fragments too weakly. A star marks what is adsorbed. Each fragment is alone in its cell on a clean face, where a film that grows is crowded and rough. Energies are electronic, with no zero-point energy unless they say so. The slab is W100, with its lowest 50 atoms held, in a cell of 1.78 nm² by 25 Å, with a dipole correction. Its k-mesh is 2×2 shifted for structures and 3×3 shifted for energies, which are extrapolated from a Gaussian smearing of 0.2 eV. Each energy had a search for lower electronic states. rev-vdW-DF2's also tested for a magnet, and the other methods have spin only where it found one. Wavenumbers are with the slab held still, so by the reduced mass the stretch of a bond to one of its atoms is too low, by up to about half where that atom is much the lighter. Reactants and products are each at their lowest found, and apart, from runs that aren't among those timed here. For a metal complex that any cycle doses, a whole silane, H2, O2, O3 and N2O, that is only among the forms in which it lands from the gas. Atoms count as bonded within 1.22 times the sum of their covalent radii plus 0.1 Å, and hollows of different stacking aren't told apart.", "search": "The learned potential PET-MAD began 36 scans and 80 guesses with the bonds half made, and refined the lowest, which it also tried at 24 other places. Another learned potential climbed from 32 copies of the lowest tops. DFT tried 1 of the lowest paths, and a lower one may exist. Moves between sites and conformers are taken to be faster than the step. One calculator jumped between all these structures, which is the likely cause of any warning on its trajectory's energy.", "known_errors": ["Against 15 barriers of small molecules on Ru, Rh, Ir and NiAl, derived from measurements (three are those of functionals that match molecular beams, one of them RPBE), the mean absolute error was 0.41 eV (46% of the mean size) in rev-vdW-DF2, 0.50 (55%) in r²SCAN+rVV10, 0.35 (39%) in optB88-vdW and 0.16 (18%) in RPBE. On average rev-vdW-DF2 put the 7 from the gas 0.56 eV (77%) too low, the 5 splittings on the surface 0.29 eV (31%) too low and the 3 recombinations 0.28 eV (22%) too high. In rev-vdW-DF2, 29 differences between them of over 0.2 eV (0.87 on average) were 58% off, and 86% had the right sign. So rev-vdW-DF2 missed our pass mark (0.2 eV and 25%, with differences under 50% off and 85% right in sign). RPBE met it. Trends between faces are barely tested. No measured case had a halogen, a precursor or a large ligand, or was on Mo or a silicide.", "In all 26 whole reactions that were checked against tabulated enthalpies (of metal halides, carbonyls and RuO₄), all four methods put the way from the gaseous precursor to the film too far uphill, by a mean 1.6 to 1.9 eV a molecule (47% to 57% of the mean size). Their spread doesn't show this error, and how it's shared among the steps is unknown.", "A random 162 steps were searched again on PET-MAD alone, about three times as hard and from another seed. In rev-vdW-DF2 its top was over 0.1 eV lower (about 14% of a typical barrier) in 24, and that much higher in 11. Only 10 of the lower ones were converged saddles that lead to the products, and those were at most 0.5 eV lower.", "As a test of the program alone, VASP made r²SCAN+rVV10 single points on the same structures for 1099 steps of smaller fragments without spin. Its barriers differed from our DFT code's by a mean 0.004 eV (0.6% of their mean size), and by at most 0.03."], "outcome": "On the lowest proposed path DFT couldn't converge this step's saddle, so the barrier is only an estimate, which may be too high or too low. The top is no stationary point: DFT relaxed it with its reacting coordinates held where PET-MAD's path was highest, and with springs on any other bond within the adsorbate that was about to part. ", "reaction_energy_eV": {"rev-vdW-DF2": -0.27, "r²SCAN+rVV10": -0.13, "optB88-vdW": -0.48, "RPBE": -0.85, "range": "0.72 eV, 166% of their mean size (0.35 eV without RPBE)", "signs": "agree"}, "in_rev-vdW-DF2": {"apart": {"WOF4*": "W to 4 W; F to 1 W (×3); O to 1 W", "Si(CH3)3*": "Si to 3 W; C to 1 W (×2); H to 1 W (×2)", "WOF3*": "W to 4 W; F to 1 W (×2); O to 1 W", "SiF(CH3)3*": "F to 1 W"}, "at_the_top": {"bonds_to_the_slab_Å": {"W1–W(s)": [2.68, 2.69, 3.0, 3.01], "F2–W(s)": [2.18], "F4–W(s)": [2.23], "F5–W(s)": [2.2], "O6–W(s)": [2.04], "C7–W(s)": [2.56, 2.68], "H8–W(s)": [2.0], "Si11–W(s)": [2.52, 2.81]}, "own_bonds_Å": {"W1–F2": 2.02, "W1–F3": 1.94, "W1–F4": 2.08, "W1–F5": 2.08, "W1–O6": 1.84, "C7–H8": 1.15, "C7–Si11": 2.07, "Si11–C12": 1.9, "Si11–C16": 1.89}, "bader_charge_e": -1.78, "bader_charges_e": {"W1": 2.02, "F2": -0.68, "F3": -0.64, "F4": -0.72, "F5": -0.7, "O6": -0.98, "C7": -0.66, "Si11": 1.77, "C12": -0.76, "C16": -0.7}, "work_function_eV": {"clean": 5.04, "with_it": 4.93}, "d_band_centre_of_the_bonded_atoms_when_clean_eV": 0.01, "largest_move_of_a_slab_atom_Å": 0.16, "wavenumbers_cm-1": "160i 38 73 80 91 114 130 135 142 157 161 176 189 197 209 217 237 246 254 284 293 304 321 327 398 422 427 445 466 562 565 631 667 689 712 733 767 819 834 1230 1242 1277 1286 1310 1392 1403 1417 1468 2375 2565 2853 2941 2946 2993 3018 3028 3066"}}, "notes": ["SiF(CH3)3* is taken as it lands from the gas, with no full bond from its Si to the slab. A form with one may be much lower, and may be the one in which it lands on another face.", "Whatever has over nine atoms other than H is in a wider cell than the rest. Each energy is taken against its own cell's clean slab.", "Past the top further bonds part, to give WOF3* + SiF(CH3)2* + CH3*, so the path doesn't end at the equation's products, and any backward rate follows only from detailed balance."], "notes_on_the_results": {"doubts": ["The minimum just before the top, with the reactants side by side, lies 0.12 eV below them apart, so the barrier from there is that much higher."]}, "run_times": ["a search for a fragment's poses with the learned potential PET-MAD (106 atoms): 725 s on 16 vCPUs (AMD EPYC).", "a search for a step's saddles with the learned potential PET-MAD (119 atoms): 5,053 s on 16 vCPUs (AMD EPYC).", "rev-vdW-DF2 search for a saddle and its ends in our DFT code, with the learned potential PET-MAD choosing the steps (119 atoms): 12,205 s on 16 vCPUs (AMD EPYC).", "rev-vdW-DF2 relaxation of a slab in our DFT code (100 atoms): 89 s on 16 vCPUs (AMD EPYC).", "rev-vdW-DF2 single point on a slab in our DFT code, with a search for lower electronic states, 2 runs (100 atoms): 66 to 1,211 s each on 16 vCPUs (AMD EPYC, Intel Xeon).", "r²SCAN+rVV10 single point on a slab in our DFT code, with a search for lower electronic states, 2 runs (100 to 119 atoms): 385 to 965 s each on 16 vCPUs (AMD EPYC, Intel Xeon).", "optB88-vdW single point on a slab in our DFT code, with a search for lower electronic states, 2 runs (100 to 119 atoms): 130 to 209 s each on 16 vCPUs (AMD EPYC, Intel Xeon).", "RPBE single point on a slab in our DFT code, with a search for lower electronic states, 2 runs (100 to 119 atoms): 129 to 159 s each on 16 vCPUs (AMD EPYC, Intel Xeon).", "searches for saddles and their ends with a learned potential, and not DFT (119 atoms): 28 s on one shared H100.", "a run of our DFT code that needed more memory (119 atoms): 1,625 s on 16 vCPUs (Intel Xeon).", "rev-vdW-DF2 single point on a slab in our DFT code, with a search for lower electronic states (119 atoms): 400 s on 32 vCPUs (AMD EPYC).", "rev-vdW-DF2 force constants of an adsorbate by finite differences in our DFT code, 4 runs (119 atoms): 934 to 4,337 s each on 16 vCPUs (AMD EPYC, Intel Xeon)."]}